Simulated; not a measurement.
{"formula": "BaSn(OH)6", "space_group": "P2_1/c", "property": "electric field gradients and quadrupole couplings", "method": {"name": "r²SCAN", "program": "dft", "known_error": "In our tests on 74 crystals, 83 quadrupole couplings of various elements lay typically 10% from the measured ones, and within 25% four times in five, though small ones can be far off."}, "notes": ["The gradients are for atoms at rest. Vzz is the tensor's principal value of largest size. A coupling is the size of eQVzz/h, for the isotope's tabulated quadrupole moment Q (Stone, IAEA, INDC(NDS)-0833, 2021). A site's number counts its element's sites in the structure's order.", "Spin–orbit coupling is left out, which can move the gradients at and beside Sn. In our tests it moved some heavy elements' by next to nothing, and Bi's in Bi₂Se₃ by over half.", "Our tests had no ²H. Where water or a CH₃, NH₃ or NH₄ group turns, a measured coupling is an average, and can be far smaller.", "The remaining notes are on the crystal's structure and ground state.", "The gap in r²SCAN is typically 20 to 30% too narrow, by our tests."], "caution": "Some of these results are doubtful; see the notes after them.", "structure": {"cell": {"a": 9.361, "b": 6.38, "c": 11.023, "beta": 118.27}, "sites": [["Ba", "4e", 0.1792, 0.0036, 0.7174], ["Sn", "2a", 0, 0, 0], ["Sn", "2d", 0.5, 0, 0.5], ["O", "4e", 0.0432, 0.5965, 0.693], ["O", "4e", 0.0901, 0.7123, 0.9807], ["O", "4e", 0.2213, 0.1486, 0.0818], ["O", "4e", 0.2873, 0.1585, 0.3944], ["O", "4e", 0.3726, 0.717, 0.455], ["O", "4e", 0.4946, 0.0214, 0.6886], ["H", "4e", 0.1309, 0.512, 0.7635], ["H", "4e", 0.1848, 0.7289, 0.9663], ["H", "4e", 0.261, 0.2211, 0.4632], ["H", "4e", 0.3088, 0.0713, 0.1569], ["H", "4e", 0.4241, 0.6223, 0.5319], ["H", "4e", 0.4904, 0.1696, 0.7051]], "relaxed_in": "r²SCAN", "starting_structure": "a measured one from the Crystallography Open Database"}, "values": {"sites": {"Ba": {"Vzz_1e21_V_per_m2": 8.71, "asymmetry": 0.11, "isotope": "137Ba", "quadrupole_coupling_size_MHz": 49.7, "highest_NQR_line_MHz": 24.9}, "Sn1": {"Vzz_1e21_V_per_m2": -3.65, "asymmetry": 0.83}, "Sn2": {"Vzz_1e21_V_per_m2": -8.12, "asymmetry": 0.18}, "O1": {"Vzz_1e21_V_per_m2": 10.4, "asymmetry": 0.7, "Vzz_axis": "at 14° to the line to its nearest atom, an H", "isotope": "17O", "quadrupole_coupling_size_MHz": 6.41, "highest_NQR_line_MHz": 1.78}, "O2": {"Vzz_1e21_V_per_m2": 10.4, "asymmetry": 0.8, "Vzz_axis": "at 13° to the line to its nearest atom, an H", "isotope": "17O", "quadrupole_coupling_size_MHz": 6.41, "highest_NQR_line_MHz": 1.75}, "O3": {"Vzz_1e21_V_per_m2": 10.9, "asymmetry": 0.73, "Vzz_axis": "at 12° to the line to its nearest atom, an H", "isotope": "17O", "quadrupole_coupling_size_MHz": 6.77, "highest_NQR_line_MHz": 1.87}, "O4": {"Vzz_1e21_V_per_m2": 9.13, "asymmetry": 0.98, "isotope": "17O", "quadrupole_coupling_size_MHz": 5.65, "highest_NQR_line_MHz": 1.5}, "O5": {"Vzz_1e21_V_per_m2": 12.6, "asymmetry": 0.58, "Vzz_axis": "towards a neighbouring H", "isotope": "17O", "quadrupole_coupling_size_MHz": 7.82, "highest_NQR_line_MHz": 2.22}, "O6": {"Vzz_1e21_V_per_m2": 12.1, "asymmetry": 0.76, "Vzz_axis": "towards a neighbouring H", "isotope": "17O", "quadrupole_coupling_size_MHz": 7.47, "highest_NQR_line_MHz": 2.06}, "H1": {"Vzz_1e21_V_per_m2": 3.42, "asymmetry": 0.05, "isotope": "2H", "quadrupole_coupling_size_MHz": 0.237, "highest_NQR_line_MHz": 0.18}, "H2": {"Vzz_1e21_V_per_m2": 3.57, "asymmetry": 0.05, "isotope": "2H", "quadrupole_coupling_size_MHz": 0.247, "highest_NQR_line_MHz": 0.188}, "H3": {"Vzz_1e21_V_per_m2": 3.21, "asymmetry": 0.08, "isotope": "2H", "quadrupole_coupling_size_MHz": 0.222, "highest_NQR_line_MHz": 0.171}, "H4": {"Vzz_1e21_V_per_m2": 3.6, "asymmetry": 0.06, "isotope": "2H", "quadrupole_coupling_size_MHz": 0.249, "highest_NQR_line_MHz": 0.19}, "H5": {"Vzz_1e21_V_per_m2": 4.47, "asymmetry": 0.05, "isotope": "2H", "quadrupole_coupling_size_MHz": 0.309, "highest_NQR_line_MHz": 0.235}, "H6": {"Vzz_1e21_V_per_m2": 4.32, "asymmetry": 0.06, "isotope": "2H", "quadrupole_coupling_size_MHz": 0.299, "highest_NQR_line_MHz": 0.228}}}, "ground_state": {"method": "r²SCAN", "program": "dft", "energy_above_hull_meV_per_atom": 0, "magnetic_order": "none"}, "notes_on_the_results": {"notes": ["By Löwdin's projections, O3's p orbital along the axis of Vzz holds 1.50 electrons, and the two across it 1.79 each on average; O5's p orbital along the axis of Vzz holds 1.47 electrons, and the two across it 1.80 each on average; O6's p orbital along the axis of Vzz holds 1.48 electrons, and the two across it 1.80 each on average. These counts move charge from anions to cations, so they compare only between sites with like neighbours, and to about 0.03 electron. In our tests such counts followed large changes of a gradient, but not always those of about 10%.", "Where the asymmetry is near 1, Vzz's sign and axis say little."]}, "run_times": {"this_property": ["r²SCAN single point with electric field gradients (56 atoms, 72 k-points): 21 s on 16 vCPUs (AMD EPYC).", "r²SCAN single point (56 atoms, 72 k-points): 29 s on 16 vCPUs (AMD EPYC).", "Together these used 13 vCPU-minutes."]}}